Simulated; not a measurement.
{"formula": "Rb2Pu2O7", "space_group": "Imma", "property": "magnetic ground state among collinear orders", "method": {"name": "r²SCAN", "program": "dft", "known_error": "On compounds of Ce, Yb and the actinides in our tests, it told rightly whether a magnet has a net moment or is an antiferromagnet in 29 of 41, and gave moments to 30 of 43 that have no magnetic order."}, "notes": ["The moments are spins alone, and a site's is that within a sphere whose radius is about 0.4 of its atom's shortest bond.", "A label such as Pu1 counts that element's sites, in the structure's order.", "The values with spin–orbit coupling rest on a further run, with no atom moved and the spins started along c. All the others leave it out. A small change in an actinide's spin doesn't show that the coupling matters little.", "A partly filled 5f shell has several states in r²SCAN, and a calculation can end in one that is up to 0.1 eV per atom above the lowest, with another gap and another ranking of the magnetic orders.", "The moments on plutonium are the spins alone, without the orbital moment, which opposes the spin and is usually as large or larger. The real moments on plutonium, and their order, may be quite different, or they may vanish.", "r²SCAN puts the filled 5f levels of plutonium too high and the empty ones too low, so the real gap may be much wider than r²SCAN's, as it was by 1.5 to 2 eV in our tests of three dioxides.", "The ground state's two gaps alone don't show whether spin–orbit coupling has inverted the bands.", "With spin–orbit coupling a gap in r²SCAN is usually too narrow, unless the bands are inverted, so it needn't be nearer the real one than the gap without."], "caution": "Some of these results are doubtful; see the notes after them.", "structure": {"cell": {"a": 8.35, "b": 11.046, "c": 8.328}, "sites": [["Rb", "4a", 0, 0, 0], ["Rb", "4c", 0.25, 0.25, 0.25], ["Pu", "4b", 0, 0, 0.5], ["Pu", "4d", 0.25, 0.25, 0.75], ["O", "4e", 0, 0.25, 0.813], ["O", "8h", 0, 0.0843, 0.3119], ["O", "16j", 0.2109, 0.1263, 0.5881]], "relaxed_in": "r²SCAN", "starting_structure": "a calculated one from the Alexandria database"}, "values": {"magnetic_order": "ferrimagnetic", "kind_of_order_is_decided_in_this_method": true, "net_moment_μB_per_formula_unit": 3.0, "magnetisation_T": 0.18, "site_moments_μB": {"Pu1": 2.41, "Pu2": [1.28, -1.0], "O2": -0.13, "O3": [0.04, -0.08]}, "with_spin_orbit": {"sizes_of_spin_moments_μB": {"Pu": {"from": 0.89, "to": 2.27}}, "net_spin_moment_μB_per_formula_unit": 2.88}, "without_it_on_the_same_k_points": {"sizes_of_spin_moments_μB": {"Pu": {"from": 1.0, "to": 2.41}}, "net_spin_moment_μB_per_formula_unit": 3.0}, "list_of_orders": [{"order": "the ground state's order (spins opposed in half of the Pu1–Pu2 pairs at 4.04 Å, all of the Pu2–Pu2 pairs at 4.17 Å, none of the Pu1–Pu1 pairs at 5.52 Å and none at 5.90 Å)", "energy_meV_per_magnetic_atom": -2.5}, {"order": "spins opposed in half of the Pu1–Pu2 pairs at 4.04 Å, all of the Pu2–Pu2 pairs at 4.17 Å, all of the Pu1–Pu1 pairs at 5.52 Å and all at 5.90 Å", "energy_meV_per_magnetic_atom": -1.2}, {"order": "spins opposed in half of the Pu1–Pu2 pairs at 4.04 Å, all of the Pu2–Pu2 pairs at 4.17 Å, all of the Pu1–Pu1 pairs at 5.52 Å and none at 5.90 Å", "energy_meV_per_magnetic_atom": -0.6}, {"order": "parallel spins", "energy_meV_per_magnetic_atom": 0}]}, "ground_state": {"method": "r²SCAN", "program": "dft", "energy_above_hull_meV_per_atom": 25}, "notes_on_the_results": {"notes": ["By their coarse meshes of k-points, the list's energies can be several meV off.", "The crystal lies 25 meV per atom above another structure of this formula, one built by analogy with a form of Rb₂U₂O₇, in space group P-1.", "Spins are opposed in half of the Pu1–Pu2 pairs at 4.04 Å and in all of the Pu2–Pu2 pairs at 4.18 Å. The pairs that O bridges at over 140° are Pu–O–Pu at 4.18 Å (152°), all opposed.", "This is the lowest state found from 13 collinear starts. The list's distances and energies, per Pu, are from rougher runs with fewer k-points, on the structure relaxed from parallel spins. With the two compared states relaxed and with the full k-points, this state lies 2.9 meV per Pu below parallel spins. The list leaves out further states, from −0.3 up."]}}